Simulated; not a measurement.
{"formula": "CaMgSi2O6", "space_group": "C2/c", "property": "Seebeck coefficient against doping and temperature", "of": {"carriers": "electrons"}, "method": {"name": "Boltzmann equation at a constant relaxation time, on HSE06's bands with spin–orbit coupling, as our own script fitted them to its levels and r²SCAN's", "program": "The DFT code and BoltzTraP2 26.3.1"}, "notes": ["BoltzTraP2 interpolated the bands from 212 k-points that symmetry leaves distinct, and misses further points near the edges by about 2 meV.", "Each mass is that of one parabolic band with as many electrons and the same conductivity or Seebeck coefficient.", "The values without an axis are for grains of all orientations side by side. In so low a symmetry the axes are the conductivity's principal ones, which are found anew at each doping and temperature.", "While one sign of carrier conducts, the coefficient depends on how the relaxation time changes with energy, and not on its length. The second set of values has scattering in proportion to the density of states, which in doped crystals missed measurements by more, nearly always falling short, and sometimes had the wrong sign.", "The highest power factor is sought among the dopings of 10¹⁷ to 10²¹ per cm³ that give the coefficient the carriers' own sign, and leave the Fermi level within 0.5 eV of the gap.", "Doping only moves the Fermi level in the static crystal's bands, which is crude at 10²¹ per cm³. Phonon drag and polarons are left out, and whether the crystal can be so doped or so heated isn't calculated.", "The remaining notes are on the crystal's structure and ground state.", "The gap in r²SCAN is typically 20 to 30% too narrow, by our tests."], "caution": "Some of these results are doubtful; see the notes after them.", "structure": {"cell": {"a": 9.759, "b": 8.907, "c": 5.26, "beta": 105.98}, "sites": [["Ca", "4e", 0, 0.1993, 0.25], ["Mg", "4e", 0, 0.5913, 0.25], ["Si", "8f", 0.2136, 0.0935, 0.7691], ["O", "8f", 0.1157, 0.4123, 0.1425], ["O", "8f", 0.1382, 0.2505, 0.6798], ["O", "8f", 0.1494, 0.0174, 0.0028]], "relaxed_in": "r²SCAN", "starting_structure": "a measured one from the Crystallography Open Database"}, "values": {"net_doping_per_cm3": [1e+18, 1e+19, 1e+20, 1e+21], "seebeck_coefficient_microvolt_per_K": {"300 K": [-389, -199, -62, null], "600 K": [-479, -284, -114, null], "900 K": [-532, -336, -154, null]}, "seebeck_coefficient_with_scattering_by_density_of_states_microvolt_per_K": {"300 K": [-340, -158, -39, null], "600 K": [-430, -237, -79, null], "900 K": [-482, -287, -112, null]}, "seebeck_coefficient_by_axis_microvolt_per_K": {"best conducting": {"300 K": [-389, -199, -62, null], "600 K": [-479, -284, -114, null], "900 K": [-533, -336, -155, null]}, "second": {"300 K": [-389, -199, -61, null], "600 K": [-479, -284, -113, null], "900 K": [-532, -335, -154, null]}, "third": {"300 K": [-389, -199, -61, null], "600 K": [-478, -283, -113, null], "900 K": [-531, -335, -153, null]}}, "conductivity_over_relaxation_time_1e18_per_ohm_m_s": {"300 K": [0.063, 0.62, 6.0, null], "600 K": [0.061, 0.61, 5.9, null], "900 K": [0.06, 0.6, 5.8, null]}, "conductivity_over_relaxation_time_by_axis_1e18_per_ohm_m_s": {"best conducting": {"300 K": [0.068, 0.67, 6.5, null], "600 K": [0.066, 0.66, 6.4, null], "900 K": [0.065, 0.64, 6.3, null]}, "second": {"300 K": [0.062, 0.61, 5.9, null], "600 K": [0.06, 0.6, 5.8, null], "900 K": [0.058, 0.58, 5.7, null]}, "third": {"300 K": [0.059, 0.59, 5.6, null], "600 K": [0.058, 0.57, 5.5, null], "900 K": [0.056, 0.56, 5.4, null]}}, "fermi_level_above_the_conduction_band_bottom_eV": {"300 K": [-0.05, 0.02, 0.17, null], "600 K": [-0.16, -0.03, 0.16, null], "900 K": [-0.29, -0.1, 0.13, null]}, "conductivity_mass_in_electron_masses": {"300 K": [0.45, 0.45, 0.47, null], "600 K": [0.46, 0.46, 0.48, null], "900 K": [0.47, 0.47, 0.49, null]}, "seebeck_mass_in_electron_masses": {"300 K": [0.44, 0.44, 0.45, null], "600 K": [0.45, 0.45, 0.45, null], "900 K": [0.45, 0.45, 0.45, null]}, "highest_power_factor_over_relaxation_time_1e10_W_per_m_K2_s": {"300 K": 2.8, "600 K": 7.7, "900 K": 14}, "doping_at_that_power_factor_per_cm3": {"300 K": 3e+19, "600 K": 7e+19, "900 K": 1e+20}, "seebeck_coefficient_at_that_power_factor_microvolt_per_K": {"300 K": -131, "600 K": -132, "900 K": -136}, "gap_of_these_bands_eV": 7.01}, "ground_state": {"method": "r²SCAN", "program": "dft", "energy_above_hull_meV_per_atom": 0, "magnetic_order": "none"}, "notes_on_the_results": {"notes": ["The bands are r²SCAN's, corrected by a fit to HSE06's own levels at 38 k-points. Near the edges the fit misses a point that is left out of it by about 1 meV, on average.", "The bands have a gap of 7.01 eV, against a gap of 5.96 eV in r²SCAN with spin–orbit coupling.", "Within 0.3 eV of their bottom, the conduction bands have minima at Γ (one valley).", "A null Seebeck coefficient at one doping is where the Fermi level would lie over 0.5 eV beyond the gap, which wasn't calculated.", "The remaining notes are on the crystal's structure and ground state.", "Learned potentials relaxed some other structures of this formula and put them higher, and DFT didn't calculate them, so one may still be lower."], "on_the_method": {"known_error": "In our only tests with gaps over 1 eV in r²SCAN, on three oxides and TiCoSb, whose gaps reach 2.2 eV, it fell short of all 14 measured coefficients, typically by a third."}}, "run_times": {"this_property": ["r²SCAN+SOC single point with band energies, 6 runs (20 atoms, 45 k-points): from 12 s (bands at 12 k-points) to 30 s (bands at 65 k-points) on 16 vCPUs (AMD EPYC), summing to 2.1 min.", "Gaussian-process model of a hybrid's correction to the bands, 3 runs: 2 s each on 4 vCPUs (Intel Xeon), summing to 6 s.", "HSE06+SOC single point with band energies, 2 runs (20 atoms, 18 k-points, light settings): 2.9 min (bands at 18 k-points) and 3.5 min (bands at 12 k-points) on 16 vCPUs (AMD EPYC).", "BoltzTraP2, band interpolation and Boltzmann transport (20 atoms, 11 bands, 212 irreducible k-points): 5 s on 4 vCPUs (Intel Xeon).", "BoltzTraP2, band interpolation and search for valleys (20 atoms, 11 bands, 212 irreducible k-points): 2 s on 4 vCPUs (Intel Xeon).", "Together these used 2.3 vCPU-hours."]}}